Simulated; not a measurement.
{"formula": "KGdO2", "space_group": "R-3m", "property": "effective masses", "method": {"name": "r²SCAN without spin–orbit coupling or phonons, as the bare bands' conductivity masses, averaged over each edge's carriers at 300 K", "program": "The DFT code and BoltzTraP2 26.3.1", "known_error": "We have no test on magnets or on bands as narrow as its holes', whose masses depend strongly on the functional, and whose real carriers often hop as small polarons."}, "notes": ["A carrier's mass is the harmonic mean over directions.", "The distance to the next band is the least at one k-point, among the states within 0.1 eV of the edge.", "The masses are averaged over magnetic domains.", "Spin–orbit coupling on its heavy atoms can change the masses markedly.", "The moments are held in their order, which a real crystal may have lost at 300 K. Another order, even of nearly the same energy, can halve or double a heavy mass.", "The remaining notes are on the crystal's structure and ground state.", "The gap in r²SCAN is typically 20 to 30% too narrow, by our tests.", "r²SCAN can choose the wrong magnetic order, or give one to a crystal that really has none."], "values": {"electron_mass_mₑ": 0.8, "electron_masses_by_direction_mₑ": {"in the ab plane": 0.84, "along c": 0.74}, "electron_density_of_states_mass_mₑ": 1.5, "effective_density_of_conduction_states_at_300_K_per_cm3": 4.6e+19, "distance_to_the_next_conduction_band_of_its_spin_eV": 0.52, "hole_mass_mₑ": 3.7, "hole_masses_by_direction_mₑ": {"in the ab plane": 2.5, "along c": 30}, "hole_density_of_states_mass_mₑ": 8.7, "effective_density_of_valence_states_at_300_K_per_cm3": 6.5e+20, "distance_to_the_next_valence_band_of_its_spin_eV": 0.0}, "structure": {"cell": {"a": 3.517, "c": 18.623}, "sites": [["K", "3a", 0, 0, 0], ["Gd", "3b", 0, 0, 0.5], ["O", "6c", 0, 0, 0.2296]], "relaxed_in": "r²SCAN", "starting_structure": "a calculated one from the Materials Project"}, "ground_state": {"method": "r²SCAN", "program": "dft", "energy_above_hull_meV_per_atom": 0, "magnetic_order": "antiferromagnetic"}, "notes_on_the_results": {"notes": ["The magnetic cell is twice as large as the crystal's primitive cell. That folds the bands, so the next band can be the same one, brought from another wavevector."]}, "run_times": {"this_property": ["r²SCAN single point with band energies, 5 runs (8 atoms, 392 k-points, spin-polarised): from 16 s (bands at 297 k-points) to 24 s (bands at 320 k-points) on 16 vCPUs (Intel Xeon), summing to 94 s.", "BoltzTraP2, band interpolation and Boltzmann transport (8 atoms, 12 bands, 640 irreducible k-points): 11 s on 4 vCPUs (AMD EPYC).", "Together these used 26 vCPU-minutes."]}}